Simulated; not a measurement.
{"series": "A free film of rutile (P4₂/mnm) TiO2 with (101) faces, 6 layers of cations thick, in a 2×1 cell, at its crystal's own lattice, with both faces ended alike", "what_changes": "the ending", "about": "These values are gathered from the members' own records, and the series may have further members that aren't given here. A pair of members is compared in the methods that have both. The methods disagree on it if two put it in opposite orders, each by more than any stated margin, and it's otherwise too close to tell if one is within that margin. Signs are counted likewise. A percentage is null where the mean size is within the margin. Agreement between methods doesn't show that they're right.", "quantities": [{"quantity": "the mean surface energy of its two faces, against free H2O at 0 K, in J/m²", "methods_and_checks": ["Single points, in VASP unless another code is named, on r²SCAN+rVV10 structures that the learned potential PET-MAD searched, at 0 K with static nuclei. One-shot HSE06 is HSE06's energy and levels on r²SCAN+rVV10's orbitals, without self-consistency. r²SCAN+rVV10's adsorption energies of water, with no vibrations, against 10 heats measured on oxides' powders: 39% off on average (our mark is 25%), and 10 are too large in size; the changes between them are 59% off (mark 50%), and 26 of 33 go the right way. This missed our marks. r²SCAN+rVV10's adsorption energies of water and ammonia, with no vibrations, against 6 from thermal desorption off single faces of TiO2 and MgO: 24% off on average (our mark is 25%), and 5 are too large in size; the changes between them are 40% off (mark 50%), and 6 of 6 go the right way. This met our marks. r²SCAN+rVV10's surface energies with water, against 7 measured on powders: 62% off on average (our mark is 25%), and 0 are too large in size; the changes between them are 92% off (mark 50%), and 13 of 17 go the right way. This missed our marks. A search with twice the effort, from another seed, found a lower form, by over 0.02 J/m², in 3 of 34 films with an ending or moved ions that keep their phase. The largest gain was 0.09 J/m², or 8% of their mean surface energy. The records give the forms so found, but a film with no such start may have missed as much."], "members": [{"member": "1 × (H2O taken up) on each face", "r²SCAN+rVV10": 0.957, "r²SCAN": 0.775, "PBEsol": 0.677, "LDA": 0.792, "one-shot HSE06": 0.688}, {"member": "3 × (H2O taken up) on each face", "r²SCAN+rVV10": 0.04, "r²SCAN": -0.038, "PBEsol": -0.142, "LDA": -0.317, "one-shot HSE06": 0.001}, {"member": "5 × (H2O taken up) on each face", "note": "Some of its molecules are on no cation, and its levels depend on how those are turned, so they aren't compared.", "r²SCAN+rVV10": -0.561, "r²SCAN": -0.544, "PBEsol": -0.669, "LDA": -1.093, "one-shot HSE06": -0.381}, {"member": "7 × (H2O taken up) on each face", "note": "Some of its molecules are on no cation, and its levels depend on how those are turned, so they aren't compared.", "r²SCAN+rVV10": -0.979, "r²SCAN": -0.9, "PBEsol": -1.022, "LDA": -1.611, "one-shot HSE06": -0.666}], "agreement": {"margin": 0.02, "all methods": {"on_each_member's_sign": {"agree": 3, "disagree": 1}, "on_each_pair's_order": {"agree": 6, "disagree": 0}}, "r²SCAN against r²SCAN+rVV10": {"on_each_member's_sign": {"agree": 3, "disagree": 1}, "on_each_pair's_order": {"agree": 6, "disagree": 0}, "mean_difference": -0.041, "mean_absolute_difference_as_percent_of_the_mean_size": 14.0, "mean_absolute_difference_in_changes_between_members_as_percent_of_their_mean_size": 13.7}, "PBEsol against r²SCAN+rVV10": {"on_each_member's_sign": {"agree": 3, "disagree": 1}, "on_each_pair's_order": {"agree": 6, "disagree": 0}, "mean_difference": -0.153, "mean_absolute_difference_as_percent_of_the_mean_size": 24.2, "mean_absolute_difference_in_changes_between_members_as_percent_of_their_mean_size": 12.2}, "LDA against r²SCAN+rVV10": {"on_each_member's_sign": {"agree": 3, "disagree": 1}, "on_each_pair's_order": {"agree": 6, "disagree": 0}, "mean_difference": -0.421, "mean_absolute_difference_as_percent_of_the_mean_size": 66.5, "mean_absolute_difference_in_changes_between_members_as_percent_of_their_mean_size": 24.6}, "one-shot HSE06 against r²SCAN+rVV10": {"on_each_member's_sign": {"agree": 3, "disagree": 0, "too_close_to_tell": 1}, "on_each_pair's_order": {"agree": 6, "disagree": 0}, "mean_difference": 0.0462, "mean_absolute_difference_as_percent_of_the_mean_size": 31.6, "mean_absolute_difference_in_changes_between_members_as_percent_of_their_mean_size": 30.7}}}, {"quantity": "the film's energy over the compound's usual crystal, against free H2O at 0 K, in meV per cation", "methods_and_checks": ["Single points, in VASP unless another code is named, on r²SCAN+rVV10 structures that the learned potential PET-MAD searched, at 0 K with static nuclei. One-shot HSE06 is HSE06's energy and levels on r²SCAN+rVV10's orbitals, without self-consistency. r²SCAN+rVV10's adsorption energies of water, with no vibrations, against 10 heats measured on oxides' powders: 39% off on average (our mark is 25%), and 10 are too large in size; the changes between them are 59% off (mark 50%), and 26 of 33 go the right way. This missed our marks. r²SCAN+rVV10's adsorption energies of water and ammonia, with no vibrations, against 6 from thermal desorption off single faces of TiO2 and MgO: 24% off on average (our mark is 25%), and 5 are too large in size; the changes between them are 40% off (mark 50%), and 6 of 6 go the right way. This met our marks. r²SCAN+rVV10's surface energies with water, against 7 measured on powders: 62% off on average (our mark is 25%), and 0 are too large in size; the changes between them are 92% off (mark 50%), and 13 of 17 go the right way. This missed our marks. A search with twice the effort, from another seed, found a lower form, by over 0.02 J/m², in 3 of 34 films with an ending or moved ions that keep their phase. The largest gain was 0.09 J/m², or 8% of their mean surface energy. The records give the forms so found, but a film with no such start may have missed as much."], "members": [{"member": "1 × (H2O taken up) on each face", "r²SCAN+rVV10": 248.8, "r²SCAN": 201.4, "PBEsol": 175.9, "LDA": 205.9, "one-shot HSE06": 178.7}, {"member": "3 × (H2O taken up) on each face", "r²SCAN+rVV10": 10.5, "r²SCAN": -9.8, "PBEsol": -36.9, "LDA": -82.5, "one-shot HSE06": 0.4}, {"member": "5 × (H2O taken up) on each face", "note": "Some of its molecules are on no cation, and its levels depend on how those are turned, so they aren't compared.", "r²SCAN+rVV10": -145.8, "r²SCAN": -141.3, "PBEsol": -174.0, "LDA": -284.1, "one-shot HSE06": -99.0}, {"member": "7 × (H2O taken up) on each face", "note": "Some of its molecules are on no cation, and its levels depend on how those are turned, so they aren't compared.", "r²SCAN+rVV10": -254.6, "r²SCAN": -233.9, "PBEsol": -265.8, "LDA": -418.7, "one-shot HSE06": -173.1}], "agreement": {"margin": 3.0, "all methods": {"on_each_member's_sign": {"agree": 3, "disagree": 1}, "on_each_pair's_order": {"agree": 6, "disagree": 0}}, "r²SCAN against r²SCAN+rVV10": {"on_each_member's_sign": {"agree": 3, "disagree": 1}, "on_each_pair's_order": {"agree": 6, "disagree": 0}, "mean_difference": -10.6, "mean_absolute_difference_as_percent_of_the_mean_size": 14.1, "mean_absolute_difference_in_changes_between_members_as_percent_of_their_mean_size": 13.7}, "PBEsol against r²SCAN+rVV10": {"on_each_member's_sign": {"agree": 3, "disagree": 1}, "on_each_pair's_order": {"agree": 6, "disagree": 0}, "mean_difference": -39.9, "mean_absolute_difference_as_percent_of_the_mean_size": 24.2, "mean_absolute_difference_in_changes_between_members_as_percent_of_their_mean_size": 12.3}, "LDA against r²SCAN+rVV10": {"on_each_member's_sign": {"agree": 3, "disagree": 1}, "on_each_pair's_order": {"agree": 6, "disagree": 0}, "mean_difference": -110.0, "mean_absolute_difference_as_percent_of_the_mean_size": 66.4, "mean_absolute_difference_in_changes_between_members_as_percent_of_their_mean_size": 24.5}, "one-shot HSE06 against r²SCAN+rVV10": {"on_each_member's_sign": {"agree": 3, "disagree": 0, "too_close_to_tell": 1}, "on_each_pair's_order": {"agree": 6, "disagree": 0}, "mean_difference": 12.0, "mean_absolute_difference_as_percent_of_the_mean_size": 31.6, "mean_absolute_difference_in_changes_between_members_as_percent_of_their_mean_size": 30.7}}}, {"quantity": "the film's gap, in eV", "methods_and_checks": [{"for": ["1 × (H2O taken up) on each face", "3 × (H2O taken up) on each face", "5 × (H2O taken up) on each face", "7 × (H2O taken up) on each face", "2 × (HF taken up) on each face", "5 × (HF taken up) on each face", "2 × (HCl taken up) on each face", "1 × (NH3 taken up) on each face", "2 × (NH3 taken up) on each face", "2 × (O replaced by NH) on each face"], "about": "Single points, in VASP unless another code is named, on r²SCAN+rVV10 structures that the learned potential PET-MAD searched, at 0 K with static nuclei. One-shot HSE06 is HSE06's energy and levels on r²SCAN+rVV10's orbitals, without self-consistency. The crystals' ionisation energies in HSE06, one-shot or self-consistent, against 9 from photoemission on oxides and GaN: 7% off on average (our mark is 10%), and 3 are too large in size; the changes between them are 71% off (mark 50%), and 24 of 27 go the right way. This missed our marks. A search with twice the effort, from another seed, found a lower form, by over 0.02 J/m², in 3 of 34 films with an ending or moved ions that keep their phase. The largest gain was 0.09 J/m², or 8% of their mean surface energy. The records give the forms so found, but a film with no such start may have missed as much. With hydrogen on the faces, the levels depend on which of several nearly tied arrangements is lowest. In 33 of our first 94 watered films with several forms, those within 0.1 eV of each other differed by over 0.5 eV in the vacuum's step, and by up to 1.9 eV, or 30% of an ionisation energy. One-shot gaps are wider than self-consistent ones by 10% in TiO2, 32% in CeO2, and within 5% of them in our other compounds that had both."}, {"for": ["1 × (O replaced by 2 F) on each face", "2 × (O replaced by 2 F) on each face", "1 × (O replaced by 2 Cl) on each face", "1 × (3 O replaced by 2 N) on each face", "2 × (O added as a peroxide) on each face"], "about": "Single points, in VASP unless another code is named, on r²SCAN+rVV10 structures that the learned potential PET-MAD searched, at 0 K with static nuclei. One-shot HSE06 is HSE06's energy and levels on r²SCAN+rVV10's orbitals, without self-consistency. The crystals' ionisation energies in HSE06, one-shot or self-consistent, against 9 from photoemission on oxides and GaN: 7% off on average (our mark is 10%), and 3 are too large in size; the changes between them are 71% off (mark 50%), and 24 of 27 go the right way. This missed our marks. A search with twice the effort, from another seed, found a lower form, by over 0.02 J/m², in 3 of 34 films with an ending or moved ions that keep their phase. The largest gain was 0.09 J/m², or 8% of their mean surface energy. The records give the forms so found, but a film with no such start may have missed as much. One-shot gaps are wider than self-consistent ones by 10% in TiO2, 32% in CeO2, and within 5% of them in our other compounds that had both."}], "members": [{"member": "1 × (H2O taken up) on each face", "r²SCAN+rVV10": 2.45, "one-shot HSE06": 4.04}, {"member": "3 × (H2O taken up) on each face", "r²SCAN+rVV10": 2.44, "one-shot HSE06": 4.04}, {"member": "5 × (H2O taken up) on each face", "note": "Some of its molecules are on no cation, and its levels depend on how those are turned, so they aren't compared."}, {"member": "7 × (H2O taken up) on each face", "note": "Some of its molecules are on no cation, and its levels depend on how those are turned, so they aren't compared."}, {"member": "2 × (HF taken up) on each face", "r²SCAN+rVV10": 2.46, "one-shot HSE06": 4.06}, {"member": "5 × (HF taken up) on each face", "note": "Some of its molecules are on no cation, and its levels depend on how those are turned, so they aren't compared."}, {"member": "2 × (HCl taken up) on each face", "r²SCAN+rVV10": 2.46, "one-shot HSE06": 4.06}, {"member": "1 × (NH3 taken up) on each face", "r²SCAN+rVV10": 2.42, "one-shot HSE06": 4.02}, {"member": "2 × (NH3 taken up) on each face", "r²SCAN+rVV10": 2.44, "one-shot HSE06": 4.04}, {"member": "1 × (O replaced by 2 F) on each face", "r²SCAN+rVV10": 2.41, "one-shot HSE06": 4.01}, {"member": "2 × (O replaced by 2 F) on each face", "r²SCAN+rVV10": 2.43, "one-shot HSE06": 4.03}, {"member": "1 × (O replaced by 2 Cl) on each face", "r²SCAN+rVV10": 2.37, "one-shot HSE06": 3.93}, {"member": "2 × (O replaced by NH) on each face", "r²SCAN+rVV10": 2.29, "one-shot HSE06": 3.7}, {"member": "1 × (3 O replaced by 2 N) on each face", "r²SCAN+rVV10": 2.55, "one-shot HSE06": 4.0}, {"member": "2 × (O added as a peroxide) on each face", "note": "A triplet of the film was tried, and didn't converge.", "r²SCAN+rVV10": 2.17, "one-shot HSE06": 3.88}], "agreement": {"margin": 0.05, "one-shot HSE06 against r²SCAN+rVV10": {"on_each_member's_sign": {"agree": 12, "disagree": 0}, "on_each_pair's_order": {"agree": 26, "disagree": 3, "too_close_to_tell": 37}, "mean_difference": 1.58, "mean_absolute_difference_as_percent_of_the_mean_size": 65.5, "mean_absolute_difference_in_changes_between_members_as_percent_of_their_mean_size": 75.3}}}, {"quantity": "the crystal's ionisation energy through the film's faces, as their mean, in eV", "methods_and_checks": [{"for": ["1 × (H2O taken up) on each face", "3 × (H2O taken up) on each face", "5 × (H2O taken up) on each face", "7 × (H2O taken up) on each face", "2 × (HF taken up) on each face", "5 × (HF taken up) on each face", "2 × (HCl taken up) on each face", "1 × (NH3 taken up) on each face", "2 × (NH3 taken up) on each face", "2 × (O replaced by NH) on each face"], "about": "Single points, in VASP unless another code is named, on r²SCAN+rVV10 structures that the learned potential PET-MAD searched, at 0 K with static nuclei. One-shot HSE06 is HSE06's energy and levels on r²SCAN+rVV10's orbitals, without self-consistency. The crystals' ionisation energies in HSE06, one-shot or self-consistent, against 9 from photoemission on oxides and GaN: 7% off on average (our mark is 10%), and 3 are too large in size; the changes between them are 71% off (mark 50%), and 24 of 27 go the right way. This missed our marks. A search with twice the effort, from another seed, found a lower form, by over 0.02 J/m², in 3 of 34 films with an ending or moved ions that keep their phase. The largest gain was 0.09 J/m², or 8% of their mean surface energy. The records give the forms so found, but a film with no such start may have missed as much. With hydrogen on the faces, the levels depend on which of several nearly tied arrangements is lowest. In 33 of our first 94 watered films with several forms, those within 0.1 eV of each other differed by over 0.5 eV in the vacuum's step, and by up to 1.9 eV, or 30% of an ionisation energy. One-shot gaps are wider than self-consistent ones by 10% in TiO2, 32% in CeO2, and within 5% of them in our other compounds that had both."}, {"for": ["1 × (O replaced by 2 F) on each face", "2 × (O replaced by 2 F) on each face", "1 × (O replaced by 2 Cl) on each face", "1 × (3 O replaced by 2 N) on each face", "2 × (O added as a peroxide) on each face"], "about": "Single points, in VASP unless another code is named, on r²SCAN+rVV10 structures that the learned potential PET-MAD searched, at 0 K with static nuclei. One-shot HSE06 is HSE06's energy and levels on r²SCAN+rVV10's orbitals, without self-consistency. The crystals' ionisation energies in HSE06, one-shot or self-consistent, against 9 from photoemission on oxides and GaN: 7% off on average (our mark is 10%), and 3 are too large in size; the changes between them are 71% off (mark 50%), and 24 of 27 go the right way. This missed our marks. A search with twice the effort, from another seed, found a lower form, by over 0.02 J/m², in 3 of 34 films with an ending or moved ions that keep their phase. The largest gain was 0.09 J/m², or 8% of their mean surface energy. The records give the forms so found, but a film with no such start may have missed as much. One-shot gaps are wider than self-consistent ones by 10% in TiO2, 32% in CeO2, and within 5% of them in our other compounds that had both."}], "members": [{"member": "1 × (H2O taken up) on each face", "r²SCAN+rVV10": 6.43, "one-shot HSE06": 7.11}, {"member": "3 × (H2O taken up) on each face", "r²SCAN+rVV10": 6.08, "one-shot HSE06": 6.77}, {"member": "5 × (H2O taken up) on each face", "note": "Some of its molecules are on no cation, and its levels depend on how those are turned, so they aren't compared."}, {"member": "7 × (H2O taken up) on each face", "note": "Some of its molecules are on no cation, and its levels depend on how those are turned, so they aren't compared."}, {"member": "2 × (HF taken up) on each face", "r²SCAN+rVV10": 7.71, "one-shot HSE06": 8.39}, {"member": "5 × (HF taken up) on each face", "note": "Some of its molecules are on no cation, and its levels depend on how those are turned, so they aren't compared."}, {"member": "2 × (HCl taken up) on each face", "r²SCAN+rVV10": 8.02, "one-shot HSE06": 8.71}, {"member": "1 × (NH3 taken up) on each face", "r²SCAN+rVV10": 5.6, "one-shot HSE06": 6.29}, {"member": "2 × (NH3 taken up) on each face", "r²SCAN+rVV10": 4.63, "one-shot HSE06": 5.31}, {"member": "1 × (O replaced by 2 F) on each face", "r²SCAN+rVV10": 7.65, "one-shot HSE06": 8.34}, {"member": "2 × (O replaced by 2 F) on each face", "r²SCAN+rVV10": 8.18, "one-shot HSE06": 8.87}, {"member": "1 × (O replaced by 2 Cl) on each face", "r²SCAN+rVV10": 8.1, "one-shot HSE06": 8.79}, {"member": "2 × (O replaced by NH) on each face", "r²SCAN+rVV10": 6.59, "one-shot HSE06": 7.28}, {"member": "1 × (3 O replaced by 2 N) on each face", "r²SCAN+rVV10": 7.54, "one-shot HSE06": 8.23}, {"member": "2 × (O added as a peroxide) on each face", "note": "A triplet of the film was tried, and didn't converge.", "r²SCAN+rVV10": 7.37, "one-shot HSE06": 8.06}], "agreement": {"margin": 0.05, "one-shot HSE06 against r²SCAN+rVV10": {"on_each_member's_sign": {"agree": 12, "disagree": 0}, "on_each_pair's_order": {"agree": 65, "disagree": 0, "too_close_to_tell": 1}, "mean_difference": 0.688, "mean_absolute_difference_as_percent_of_the_mean_size": 9.8, "mean_absolute_difference_in_changes_between_members_as_percent_of_their_mean_size": 0.3}}}, {"quantity": "the energy of the change from the bare film, against free H2O at 0 K, in eV for each (H2O taken up)", "methods_and_checks": ["Single points, in VASP unless another code is named, on r²SCAN+rVV10 structures that the learned potential PET-MAD searched, at 0 K with static nuclei. One-shot HSE06 is HSE06's energy and levels on r²SCAN+rVV10's orbitals, without self-consistency. r²SCAN+rVV10's adsorption energies of water, with no vibrations, against 10 heats measured on oxides' powders: 39% off on average (our mark is 25%), and 10 are too large in size; the changes between them are 59% off (mark 50%), and 26 of 33 go the right way. This missed our marks. r²SCAN+rVV10's adsorption energies of water and ammonia, with no vibrations, against 6 from thermal desorption off single faces of TiO2 and MgO: 24% off on average (our mark is 25%), and 5 are too large in size; the changes between them are 40% off (mark 50%), and 6 of 6 go the right way. This met our marks. r²SCAN+rVV10's surface energies with water, against 7 measured on powders: 62% off on average (our mark is 25%), and 0 are too large in size; the changes between them are 92% off (mark 50%), and 13 of 17 go the right way. This missed our marks. A search with twice the effort, from another seed, found a lower form, by over 0.02 J/m², in 3 of 34 films with an ending or moved ions that keep their phase. The largest gain was 0.09 J/m², or 8% of their mean surface energy. The records give the forms so found, but a film with no such start may have missed as much."], "members": [{"member": "1 × (H2O taken up) on each face", "r²SCAN+rVV10": -1.576, "r²SCAN": -1.448, "PBEsol": -1.409, "LDA": -1.784, "one-shot HSE06": -1.299}, {"member": "3 × (H2O taken up) on each face", "r²SCAN+rVV10": -1.479, "r²SCAN": -1.327, "PBEsol": -1.321, "LDA": -1.748, "one-shot HSE06": -1.146}, {"member": "5 × (H2O taken up) on each face", "note": "Some of its molecules are on no cation, and its levels depend on how those are turned, so they aren't compared.", "r²SCAN+rVV10": -1.262, "r²SCAN": -1.112, "PBEsol": -1.122, "LDA": -1.533, "one-shot HSE06": -0.926}, {"member": "7 × (H2O taken up) on each face", "note": "Some of its molecules are on no cation, and its levels depend on how those are turned, so they aren't compared.", "r²SCAN+rVV10": -1.088, "r²SCAN": -0.953, "PBEsol": -0.958, "LDA": -1.326, "one-shot HSE06": -0.789}], "agreement": {"margin": 0.03, "all methods": {"on_each_member's_sign": {"agree": 4, "disagree": 0}, "on_each_pair's_order": {"agree": 6, "disagree": 0}}, "r²SCAN against r²SCAN+rVV10": {"on_each_member's_sign": {"agree": 4, "disagree": 0}, "on_each_pair's_order": {"agree": 6, "disagree": 0}, "mean_difference": 0.141, "mean_absolute_difference_as_percent_of_the_mean_size": 10.5, "mean_absolute_difference_in_changes_between_members_as_percent_of_their_mean_size": 5.2}, "PBEsol against r²SCAN+rVV10": {"on_each_member's_sign": {"agree": 4, "disagree": 0}, "on_each_pair's_order": {"agree": 6, "disagree": 0}, "mean_difference": 0.149, "mean_absolute_difference_as_percent_of_the_mean_size": 11.0, "mean_absolute_difference_in_changes_between_members_as_percent_of_their_mean_size": 7.7}, "LDA against r²SCAN+rVV10": {"on_each_member's_sign": {"agree": 4, "disagree": 0}, "on_each_pair's_order": {"agree": 6, "disagree": 0}, "mean_difference": -0.246, "mean_absolute_difference_as_percent_of_the_mean_size": 18.2, "mean_absolute_difference_in_changes_between_members_as_percent_of_their_mean_size": 13.1}, "one-shot HSE06 against r²SCAN+rVV10": {"on_each_member's_sign": {"agree": 4, "disagree": 0}, "on_each_pair's_order": {"agree": 6, "disagree": 0}, "mean_difference": 0.311, "mean_absolute_difference_as_percent_of_the_mean_size": 23.0, "mean_absolute_difference_in_changes_between_members_as_percent_of_their_mean_size": 12.6}}}, {"quantity": "the mean surface stress, in N/m", "methods_and_checks": ["Single points, in VASP unless another code is named, on r²SCAN+rVV10 structures that the learned potential PET-MAD searched, at 0 K with static nuclei. One-shot HSE06 is HSE06's energy and levels on r²SCAN+rVV10's orbitals, without self-consistency. It hasn't been checked against measurements. A search with twice the effort, from another seed, found a lower form, by over 0.02 J/m², in 3 of 34 films with an ending or moved ions that keep their phase. The largest gain was 0.09 J/m², or 8% of their mean surface energy. The records give the forms so found, but a film with no such start may have missed as much."], "members": [{"member": "1 × (H2O taken up) on each face", "r²SCAN+rVV10": 0.22}, {"member": "3 × (H2O taken up) on each face", "r²SCAN+rVV10": -0.42}, {"member": "5 × (H2O taken up) on each face", "note": "Some of its molecules are on no cation, and its levels depend on how those are turned, so they aren't compared.", "r²SCAN+rVV10": -0.76}, {"member": "7 × (H2O taken up) on each face", "note": "Some of its molecules are on no cation, and its levels depend on how those are turned, so they aren't compared.", "r²SCAN+rVV10": -0.55}, {"member": "2 × (HF taken up) on each face", "r²SCAN+rVV10": -0.17}, {"member": "5 × (HF taken up) on each face", "note": "Some of its molecules are on no cation, and its levels depend on how those are turned, so they aren't compared.", "r²SCAN+rVV10": -1.06}, {"member": "2 × (HCl taken up) on each face", "r²SCAN+rVV10": -0.65}, {"member": "1 × (NH3 taken up) on each face", "r²SCAN+rVV10": 0.17}, {"member": "2 × (NH3 taken up) on each face", "r²SCAN+rVV10": -0.21}, {"member": "1 × (O replaced by 2 F) on each face", "r²SCAN+rVV10": 0.08}, {"member": "2 × (O replaced by 2 F) on each face", "r²SCAN+rVV10": -0.02}, {"member": "1 × (O replaced by 2 Cl) on each face", "r²SCAN+rVV10": 0.04}, {"member": "2 × (O replaced by NH) on each face", "r²SCAN+rVV10": -1.48}, {"member": "1 × (3 O replaced by 2 N) on each face", "r²SCAN+rVV10": -2.37}, {"member": "2 × (O added as a peroxide) on each face", "note": "A triplet of the film was tried, and didn't converge.", "r²SCAN+rVV10": 2.64}]}, {"quantity": "the mean surface energy of its two faces, against free HF at 0 K, in J/m²", "methods_and_checks": ["Single points, in VASP unless another code is named, on r²SCAN+rVV10 structures that the learned potential PET-MAD searched, at 0 K with static nuclei. One-shot HSE06 is HSE06's energy and levels on r²SCAN+rVV10's orbitals, without self-consistency. It hasn't been checked against measurements. A search with twice the effort, from another seed, found a lower form, by over 0.02 J/m², in 3 of 34 films with an ending or moved ions that keep their phase. The largest gain was 0.09 J/m², or 8% of their mean surface energy. The records give the forms so found, but a film with no such start may have missed as much."], "members": [{"member": "2 × (HF taken up) on each face", "r²SCAN+rVV10": 0.161, "r²SCAN": 0.004, "PBEsol": -0.033, "LDA": -0.015, "one-shot HSE06": -0.022}, {"member": "5 × (HF taken up) on each face", "note": "Some of its molecules are on no cation, and its levels depend on how those are turned, so they aren't compared.", "r²SCAN+rVV10": -1.136, "r²SCAN": -1.189, "PBEsol": -1.094, "LDA": -1.386, "one-shot HSE06": -1.038}], "agreement": {"margin": 0.02, "all methods": {"on_each_member's_sign": {"agree": 1, "disagree": 1}, "on_each_pair's_order": {"agree": 1, "disagree": 0}}, "r²SCAN against r²SCAN+rVV10": {"on_each_member's_sign": {"agree": 1, "disagree": 0, "too_close_to_tell": 1}, "on_each_pair's_order": {"agree": 1, "disagree": 0}, "mean_difference": -0.105, "mean_absolute_difference_as_percent_of_the_mean_size": 16.2, "mean_absolute_difference_in_changes_between_members_as_percent_of_their_mean_size": 8.0}, "PBEsol against r²SCAN+rVV10": {"on_each_member's_sign": {"agree": 1, "disagree": 1}, "on_each_pair's_order": {"agree": 1, "disagree": 0}, "mean_difference": -0.076, "mean_absolute_difference_as_percent_of_the_mean_size": 18.2, "mean_absolute_difference_in_changes_between_members_as_percent_of_their_mean_size": 18.2}, "LDA against r²SCAN+rVV10": {"on_each_member's_sign": {"agree": 1, "disagree": 0, "too_close_to_tell": 1}, "on_each_pair's_order": {"agree": 1, "disagree": 0}, "mean_difference": -0.213, "mean_absolute_difference_as_percent_of_the_mean_size": 32.8, "mean_absolute_difference_in_changes_between_members_as_percent_of_their_mean_size": 5.7}, "one-shot HSE06 against r²SCAN+rVV10": {"on_each_member's_sign": {"agree": 1, "disagree": 1}, "on_each_pair's_order": {"agree": 1, "disagree": 0}, "mean_difference": -0.0425, "mean_absolute_difference_as_percent_of_the_mean_size": 21.7, "mean_absolute_difference_in_changes_between_members_as_percent_of_their_mean_size": 21.7}}}, {"quantity": "the film's energy over the compound's usual crystal, against free HF at 0 K, in meV per cation", "methods_and_checks": ["Single points, in VASP unless another code is named, on r²SCAN+rVV10 structures that the learned potential PET-MAD searched, at 0 K with static nuclei. One-shot HSE06 is HSE06's energy and levels on r²SCAN+rVV10's orbitals, without self-consistency. It hasn't been checked against measurements. A search with twice the effort, from another seed, found a lower form, by over 0.02 J/m², in 3 of 34 films with an ending or moved ions that keep their phase. The largest gain was 0.09 J/m², or 8% of their mean surface energy. The records give the forms so found, but a film with no such start may have missed as much."], "members": [{"member": "2 × (HF taken up) on each face", "r²SCAN+rVV10": 41.8, "r²SCAN": 1.1, "PBEsol": -8.6, "LDA": -4.0, "one-shot HSE06": -5.7}, {"member": "5 × (HF taken up) on each face", "note": "Some of its molecules are on no cation, and its levels depend on how those are turned, so they aren't compared.", "r²SCAN+rVV10": -295.3, "r²SCAN": -309.0, "PBEsol": -284.3, "LDA": -360.2, "one-shot HSE06": -269.8}], "agreement": {"margin": 3.0, "all methods": {"on_each_member's_sign": {"agree": 1, "disagree": 1}, "on_each_pair's_order": {"agree": 1, "disagree": 0}}, "r²SCAN against r²SCAN+rVV10": {"on_each_member's_sign": {"agree": 1, "disagree": 0, "too_close_to_tell": 1}, "on_each_pair's_order": {"agree": 1, "disagree": 0}, "mean_difference": -27.2, "mean_absolute_difference_as_percent_of_the_mean_size": 16.1, "mean_absolute_difference_in_changes_between_members_as_percent_of_their_mean_size": 8.0}, "PBEsol against r²SCAN+rVV10": {"on_each_member's_sign": {"agree": 1, "disagree": 1}, "on_each_pair's_order": {"agree": 1, "disagree": 0}, "mean_difference": -19.7, "mean_absolute_difference_as_percent_of_the_mean_size": 18.2, "mean_absolute_difference_in_changes_between_members_as_percent_of_their_mean_size": 18.2}, "LDA against r²SCAN+rVV10": {"on_each_member's_sign": {"agree": 1, "disagree": 1}, "on_each_pair's_order": {"agree": 1, "disagree": 0}, "mean_difference": -55.3, "mean_absolute_difference_as_percent_of_the_mean_size": 32.8, "mean_absolute_difference_in_changes_between_members_as_percent_of_their_mean_size": 5.7}, "one-shot HSE06 against r²SCAN+rVV10": {"on_each_member's_sign": {"agree": 1, "disagree": 1}, "on_each_pair's_order": {"agree": 1, "disagree": 0}, "mean_difference": -11.0, "mean_absolute_difference_as_percent_of_the_mean_size": 21.7, "mean_absolute_difference_in_changes_between_members_as_percent_of_their_mean_size": 21.7}}}, {"quantity": "the energy of the change from the bare film, against free HF at 0 K, in eV for each (HF taken up)", "methods_and_checks": ["Single points, in VASP unless another code is named, on r²SCAN+rVV10 structures that the learned potential PET-MAD searched, at 0 K with static nuclei. One-shot HSE06 is HSE06's energy and levels on r²SCAN+rVV10's orbitals, without self-consistency. It hasn't been checked against measurements. A search with twice the effort, from another seed, found a lower form, by over 0.02 J/m², in 3 of 34 films with an ending or moved ions that keep their phase. The largest gain was 0.09 J/m², or 8% of their mean surface energy. The records give the forms so found, but a film with no such start may have missed as much."], "members": [{"member": "2 × (HF taken up) on each face", "r²SCAN+rVV10": -2.03, "r²SCAN": -1.925, "PBEsol": -1.812, "LDA": -2.151, "one-shot HSE06": -1.756}, {"member": "5 × (HF taken up) on each face", "note": "Some of its molecules are on no cation, and its levels depend on how those are turned, so they aren't compared.", "r²SCAN+rVV10": -1.621, "r²SCAN": -1.515, "PBEsol": -1.386, "LDA": -1.715, "one-shot HSE06": -1.336}], "agreement": {"margin": 0.03, "all methods": {"on_each_member's_sign": {"agree": 2, "disagree": 0}, "on_each_pair's_order": {"agree": 1, "disagree": 0}}, "r²SCAN against r²SCAN+rVV10": {"on_each_member's_sign": {"agree": 2, "disagree": 0}, "on_each_pair's_order": {"agree": 1, "disagree": 0}, "mean_difference": 0.105, "mean_absolute_difference_as_percent_of_the_mean_size": 5.8, "mean_absolute_difference_in_changes_between_members_as_percent_of_their_mean_size": 0.2}, "PBEsol against r²SCAN+rVV10": {"on_each_member's_sign": {"agree": 2, "disagree": 0}, "on_each_pair's_order": {"agree": 1, "disagree": 0}, "mean_difference": 0.226, "mean_absolute_difference_as_percent_of_the_mean_size": 12.4, "mean_absolute_difference_in_changes_between_members_as_percent_of_their_mean_size": 4.2}, "LDA against r²SCAN+rVV10": {"on_each_member's_sign": {"agree": 2, "disagree": 0}, "on_each_pair's_order": {"agree": 1, "disagree": 0}, "mean_difference": -0.108, "mean_absolute_difference_as_percent_of_the_mean_size": 5.9, "mean_absolute_difference_in_changes_between_members_as_percent_of_their_mean_size": 6.6}, "one-shot HSE06 against r²SCAN+rVV10": {"on_each_member's_sign": {"agree": 2, "disagree": 0}, "on_each_pair's_order": {"agree": 1, "disagree": 0}, "mean_difference": 0.279, "mean_absolute_difference_as_percent_of_the_mean_size": 15.3, "mean_absolute_difference_in_changes_between_members_as_percent_of_their_mean_size": 2.7}}}, {"quantity": "the mean surface energy of its two faces, against free NH3 at 0 K, in J/m²", "methods_and_checks": ["Single points, in VASP unless another code is named, on r²SCAN+rVV10 structures that the learned potential PET-MAD searched, at 0 K with static nuclei. One-shot HSE06 is HSE06's energy and levels on r²SCAN+rVV10's orbitals, without self-consistency. r²SCAN+rVV10's adsorption energies of water, with no vibrations, against 10 heats measured on oxides' powders: 39% off on average (our mark is 25%), and 10 are too large in size; the changes between them are 59% off (mark 50%), and 26 of 33 go the right way. This missed our marks. r²SCAN+rVV10's adsorption energies of water and ammonia, with no vibrations, against 6 from thermal desorption off single faces of TiO2 and MgO: 24% off on average (our mark is 25%), and 5 are too large in size; the changes between them are 40% off (mark 50%), and 6 of 6 go the right way. This met our marks. r²SCAN+rVV10's surface energies with water, against 7 measured on powders: 62% off on average (our mark is 25%), and 0 are too large in size; the changes between them are 92% off (mark 50%), and 13 of 17 go the right way. This missed our marks. A search with twice the effort, from another seed, found a lower form, by over 0.02 J/m², in 3 of 34 films with an ending or moved ions that keep their phase. The largest gain was 0.09 J/m², or 8% of their mean surface energy. The records give the forms so found, but a film with no such start may have missed as much."], "members": [{"member": "1 × (NH3 taken up) on each face", "r²SCAN+rVV10": 0.975, "r²SCAN": 0.801, "PBEsol": 0.692, "LDA": 0.813, "one-shot HSE06": 0.711}, {"member": "2 × (NH3 taken up) on each face", "r²SCAN+rVV10": 0.535, "r²SCAN": 0.418, "PBEsol": 0.307, "LDA": 0.302, "one-shot HSE06": 0.377}], "agreement": {"margin": 0.02, "all methods": {"on_each_member's_sign": {"agree": 2, "disagree": 0}, "on_each_pair's_order": {"agree": 1, "disagree": 0}}, "r²SCAN against r²SCAN+rVV10": {"on_each_member's_sign": {"agree": 2, "disagree": 0}, "on_each_pair's_order": {"agree": 1, "disagree": 0}, "mean_difference": -0.145, "mean_absolute_difference_as_percent_of_the_mean_size": 19.3, "mean_absolute_difference_in_changes_between_members_as_percent_of_their_mean_size": 13.0}, "PBEsol against r²SCAN+rVV10": {"on_each_member's_sign": {"agree": 2, "disagree": 0}, "on_each_pair's_order": {"agree": 1, "disagree": 0}, "mean_difference": -0.256, "mean_absolute_difference_as_percent_of_the_mean_size": 33.8, "mean_absolute_difference_in_changes_between_members_as_percent_of_their_mean_size": 12.5}, "LDA against r²SCAN+rVV10": {"on_each_member's_sign": {"agree": 2, "disagree": 0}, "on_each_pair's_order": {"agree": 1, "disagree": 0}, "mean_difference": -0.198, "mean_absolute_difference_as_percent_of_the_mean_size": 26.2, "mean_absolute_difference_in_changes_between_members_as_percent_of_their_mean_size": 16.1}, "one-shot HSE06 against r²SCAN+rVV10": {"on_each_member's_sign": {"agree": 2, "disagree": 0}, "on_each_pair's_order": {"agree": 1, "disagree": 0}, "mean_difference": -0.211, "mean_absolute_difference_as_percent_of_the_mean_size": 27.9, "mean_absolute_difference_in_changes_between_members_as_percent_of_their_mean_size": 24.1}}}, {"quantity": "the film's energy over the compound's usual crystal, against free NH3 at 0 K, in meV per cation", "methods_and_checks": ["Single points, in VASP unless another code is named, on r²SCAN+rVV10 structures that the learned potential PET-MAD searched, at 0 K with static nuclei. One-shot HSE06 is HSE06's energy and levels on r²SCAN+rVV10's orbitals, without self-consistency. r²SCAN+rVV10's adsorption energies of water, with no vibrations, against 10 heats measured on oxides' powders: 39% off on average (our mark is 25%), and 10 are too large in size; the changes between them are 59% off (mark 50%), and 26 of 33 go the right way. This missed our marks. r²SCAN+rVV10's adsorption energies of water and ammonia, with no vibrations, against 6 from thermal desorption off single faces of TiO2 and MgO: 24% off on average (our mark is 25%), and 5 are too large in size; the changes between them are 40% off (mark 50%), and 6 of 6 go the right way. This met our marks. r²SCAN+rVV10's surface energies with water, against 7 measured on powders: 62% off on average (our mark is 25%), and 0 are too large in size; the changes between them are 92% off (mark 50%), and 13 of 17 go the right way. This missed our marks. A search with twice the effort, from another seed, found a lower form, by over 0.02 J/m², in 3 of 34 films with an ending or moved ions that keep their phase. The largest gain was 0.09 J/m², or 8% of their mean surface energy. The records give the forms so found, but a film with no such start may have missed as much."], "members": [{"member": "1 × (NH3 taken up) on each face", "r²SCAN+rVV10": 253.4, "r²SCAN": 208.2, "PBEsol": 179.9, "LDA": 211.3, "one-shot HSE06": 184.9}, {"member": "2 × (NH3 taken up) on each face", "r²SCAN+rVV10": 139.0, "r²SCAN": 108.6, "PBEsol": 79.7, "LDA": 78.5, "one-shot HSE06": 98.0}], "agreement": {"margin": 3.0, "all methods": {"on_each_member's_sign": {"agree": 2, "disagree": 0}, "on_each_pair's_order": {"agree": 1, "disagree": 0}}, "r²SCAN against r²SCAN+rVV10": {"on_each_member's_sign": {"agree": 2, "disagree": 0}, "on_each_pair's_order": {"agree": 1, "disagree": 0}, "mean_difference": -37.8, "mean_absolute_difference_as_percent_of_the_mean_size": 19.3, "mean_absolute_difference_in_changes_between_members_as_percent_of_their_mean_size": 12.9}, "PBEsol against r²SCAN+rVV10": {"on_each_member's_sign": {"agree": 2, "disagree": 0}, "on_each_pair's_order": {"agree": 1, "disagree": 0}, "mean_difference": -66.4, "mean_absolute_difference_as_percent_of_the_mean_size": 33.8, "mean_absolute_difference_in_changes_between_members_as_percent_of_their_mean_size": 12.4}, "LDA against r²SCAN+rVV10": {"on_each_member's_sign": {"agree": 2, "disagree": 0}, "on_each_pair's_order": {"agree": 1, "disagree": 0}, "mean_difference": -51.3, "mean_absolute_difference_as_percent_of_the_mean_size": 26.1, "mean_absolute_difference_in_changes_between_members_as_percent_of_their_mean_size": 16.1}, "one-shot HSE06 against r²SCAN+rVV10": {"on_each_member's_sign": {"agree": 2, "disagree": 0}, "on_each_pair's_order": {"agree": 1, "disagree": 0}, "mean_difference": -54.8, "mean_absolute_difference_as_percent_of_the_mean_size": 27.9, "mean_absolute_difference_in_changes_between_members_as_percent_of_their_mean_size": 24.0}}}, {"quantity": "the energy of the change from the bare film, against free NH3 at 0 K, in eV for each (NH3 taken up)", "methods_and_checks": ["Single points, in VASP unless another code is named, on r²SCAN+rVV10 structures that the learned potential PET-MAD searched, at 0 K with static nuclei. One-shot HSE06 is HSE06's energy and levels on r²SCAN+rVV10's orbitals, without self-consistency. r²SCAN+rVV10's adsorption energies of water, with no vibrations, against 10 heats measured on oxides' powders: 39% off on average (our mark is 25%), and 10 are too large in size; the changes between them are 59% off (mark 50%), and 26 of 33 go the right way. This missed our marks. r²SCAN+rVV10's adsorption energies of water and ammonia, with no vibrations, against 6 from thermal desorption off single faces of TiO2 and MgO: 24% off on average (our mark is 25%), and 5 are too large in size; the changes between them are 40% off (mark 50%), and 6 of 6 go the right way. This met our marks. r²SCAN+rVV10's surface energies with water, against 7 measured on powders: 62% off on average (our mark is 25%), and 0 are too large in size; the changes between them are 92% off (mark 50%), and 13 of 17 go the right way. This missed our marks. A search with twice the effort, from another seed, found a lower form, by over 0.02 J/m², in 3 of 34 films with an ending or moved ions that keep their phase. The largest gain was 0.09 J/m², or 8% of their mean surface energy. The records give the forms so found, but a film with no such start may have missed as much."], "members": [{"member": "1 × (NH3 taken up) on each face", "r²SCAN+rVV10": -1.522, "r²SCAN": -1.366, "PBEsol": -1.361, "LDA": -1.718, "one-shot HSE06": -1.224}, {"member": "2 × (NH3 taken up) on each face", "r²SCAN+rVV10": -1.447, "r²SCAN": -1.281, "PBEsol": -1.282, "LDA": -1.656, "one-shot HSE06": -1.134}], "agreement": {"margin": 0.03, "all methods": {"on_each_member's_sign": {"agree": 2, "disagree": 0}, "on_each_pair's_order": {"agree": 1, "disagree": 0}}, "r²SCAN against r²SCAN+rVV10": {"on_each_member's_sign": {"agree": 2, "disagree": 0}, "on_each_pair's_order": {"agree": 1, "disagree": 0}, "mean_difference": 0.161, "mean_absolute_difference_as_percent_of_the_mean_size": 10.8, "mean_absolute_difference_in_changes_between_members_as_percent_of_their_mean_size": 13.3}, "PBEsol against r²SCAN+rVV10": {"on_each_member's_sign": {"agree": 2, "disagree": 0}, "on_each_pair's_order": {"agree": 1, "disagree": 0}, "mean_difference": 0.163, "mean_absolute_difference_as_percent_of_the_mean_size": 11.0, "mean_absolute_difference_in_changes_between_members_as_percent_of_their_mean_size": 5.3}, "LDA against r²SCAN+rVV10": {"on_each_member's_sign": {"agree": 2, "disagree": 0}, "on_each_pair's_order": {"agree": 1, "disagree": 0}, "mean_difference": -0.202, "mean_absolute_difference_as_percent_of_the_mean_size": 13.6, "mean_absolute_difference_in_changes_between_members_as_percent_of_their_mean_size": 17.3}, "one-shot HSE06 against r²SCAN+rVV10": {"on_each_member's_sign": {"agree": 2, "disagree": 0}, "on_each_pair's_order": {"agree": 1, "disagree": 0}, "mean_difference": 0.306, "mean_absolute_difference_as_percent_of_the_mean_size": 20.6, "mean_absolute_difference_in_changes_between_members_as_percent_of_their_mean_size": 20.0}}}, {"quantity": "the mean surface energy of its two faces, against free HF and H2O at 0 K, in J/m²", "methods_and_checks": ["Single points, in VASP unless another code is named, on r²SCAN+rVV10 structures that the learned potential PET-MAD searched, at 0 K with static nuclei. One-shot HSE06 is HSE06's energy and levels on r²SCAN+rVV10's orbitals, without self-consistency. It hasn't been checked against measurements. A search with twice the effort, from another seed, found a lower form, by over 0.02 J/m², in 3 of 34 films with an ending or moved ions that keep their phase. The largest gain was 0.09 J/m², or 8% of their mean surface energy. The records give the forms so found, but a film with no such start may have missed as much."], "members": [{"member": "1 × (O replaced by 2 F) on each face", "r²SCAN+rVV10": 0.762, "r²SCAN": 0.557, "PBEsol": 0.517, "LDA": 0.678, "one-shot HSE06": 0.481}, {"member": "2 × (O replaced by 2 F) on each face", "r²SCAN+rVV10": 0.096, "r²SCAN": -0.085, "PBEsol": -0.054, "LDA": 0.025, "one-shot HSE06": -0.1}], "agreement": {"margin": 0.02, "all methods": {"on_each_member's_sign": {"agree": 1, "disagree": 1}, "on_each_pair's_order": {"agree": 1, "disagree": 0}}, "r²SCAN against r²SCAN+rVV10": {"on_each_member's_sign": {"agree": 1, "disagree": 1}, "on_each_pair's_order": {"agree": 1, "disagree": 0}, "mean_difference": -0.193, "mean_absolute_difference_as_percent_of_the_mean_size": 45.0, "mean_absolute_difference_in_changes_between_members_as_percent_of_their_mean_size": 3.6}, "PBEsol against r²SCAN+rVV10": {"on_each_member's_sign": {"agree": 1, "disagree": 1}, "on_each_pair's_order": {"agree": 1, "disagree": 0}, "mean_difference": -0.198, "mean_absolute_difference_as_percent_of_the_mean_size": 46.0, "mean_absolute_difference_in_changes_between_members_as_percent_of_their_mean_size": 14.3}, "LDA against r²SCAN+rVV10": {"on_each_member's_sign": {"agree": 2, "disagree": 0}, "on_each_pair's_order": {"agree": 1, "disagree": 0}, "mean_difference": -0.0775, "mean_absolute_difference_as_percent_of_the_mean_size": 18.1, "mean_absolute_difference_in_changes_between_members_as_percent_of_their_mean_size": 2.0}, "one-shot HSE06 against r²SCAN+rVV10": {"on_each_member's_sign": {"agree": 1, "disagree": 1}, "on_each_pair's_order": {"agree": 1, "disagree": 0}, "mean_difference": -0.239, "mean_absolute_difference_as_percent_of_the_mean_size": 55.6, "mean_absolute_difference_in_changes_between_members_as_percent_of_their_mean_size": 12.8}}}, {"quantity": "the film's energy over the compound's usual crystal, against free HF and H2O at 0 K, in meV per cation", "methods_and_checks": ["Single points, in VASP unless another code is named, on r²SCAN+rVV10 structures that the learned potential PET-MAD searched, at 0 K with static nuclei. One-shot HSE06 is HSE06's energy and levels on r²SCAN+rVV10's orbitals, without self-consistency. It hasn't been checked against measurements. A search with twice the effort, from another seed, found a lower form, by over 0.02 J/m², in 3 of 34 films with an ending or moved ions that keep their phase. The largest gain was 0.09 J/m², or 8% of their mean surface energy. The records give the forms so found, but a film with no such start may have missed as much."], "members": [{"member": "1 × (O replaced by 2 F) on each face", "r²SCAN+rVV10": 198.0, "r²SCAN": 144.9, "PBEsol": 134.4, "LDA": 176.2, "one-shot HSE06": 125.1}, {"member": "2 × (O replaced by 2 F) on each face", "r²SCAN+rVV10": 24.9, "r²SCAN": -22.2, "PBEsol": -13.9, "LDA": 6.4, "one-shot HSE06": -26.0}], "agreement": {"margin": 3.0, "all methods": {"on_each_member's_sign": {"agree": 1, "disagree": 1}, "on_each_pair's_order": {"agree": 1, "disagree": 0}}, "r²SCAN against r²SCAN+rVV10": {"on_each_member's_sign": {"agree": 1, "disagree": 1}, "on_each_pair's_order": {"agree": 1, "disagree": 0}, "mean_difference": -50.1, "mean_absolute_difference_as_percent_of_the_mean_size": 45.0, "mean_absolute_difference_in_changes_between_members_as_percent_of_their_mean_size": 3.5}, "PBEsol against r²SCAN+rVV10": {"on_each_member's_sign": {"agree": 1, "disagree": 1}, "on_each_pair's_order": {"agree": 1, "disagree": 0}, "mean_difference": -51.2, "mean_absolute_difference_as_percent_of_the_mean_size": 45.9, "mean_absolute_difference_in_changes_between_members_as_percent_of_their_mean_size": 14.3}, "LDA against r²SCAN+rVV10": {"on_each_member's_sign": {"agree": 2, "disagree": 0}, "on_each_pair's_order": {"agree": 1, "disagree": 0}, "mean_difference": -20.2, "mean_absolute_difference_as_percent_of_the_mean_size": 18.1, "mean_absolute_difference_in_changes_between_members_as_percent_of_their_mean_size": 1.9}, "one-shot HSE06 against r²SCAN+rVV10": {"on_each_member's_sign": {"agree": 1, "disagree": 1}, "on_each_pair's_order": {"agree": 1, "disagree": 0}, "mean_difference": -61.9, "mean_absolute_difference_as_percent_of_the_mean_size": 55.5, "mean_absolute_difference_in_changes_between_members_as_percent_of_their_mean_size": 12.7}}}, {"quantity": "the energy of the change from the bare film, against free HF and H2O at 0 K, in eV for each (O replaced by 2 F)", "methods_and_checks": ["Single points, in VASP unless another code is named, on r²SCAN+rVV10 structures that the learned potential PET-MAD searched, at 0 K with static nuclei. One-shot HSE06 is HSE06's energy and levels on r²SCAN+rVV10's orbitals, without self-consistency. It hasn't been checked against measurements. A search with twice the effort, from another seed, found a lower form, by over 0.02 J/m², in 3 of 34 films with an ending or moved ions that keep their phase. The largest gain was 0.09 J/m², or 8% of their mean surface energy. The records give the forms so found, but a film with no such start may have missed as much."], "members": [{"member": "1 × (O replaced by 2 F) on each face", "r²SCAN+rVV10": -2.187, "r²SCAN": -2.126, "PBEsol": -1.907, "LDA": -2.14, "one-shot HSE06": -1.942}, {"member": "2 × (O replaced by 2 F) on each face", "r²SCAN+rVV10": -2.132, "r²SCAN": -2.065, "PBEsol": -1.844, "LDA": -2.089, "one-shot HSE06": -1.878}], "agreement": {"margin": 0.03, "all methods": {"on_each_member's_sign": {"agree": 2, "disagree": 0}, "on_each_pair's_order": {"agree": 1, "disagree": 0}}, "r²SCAN against r²SCAN+rVV10": {"on_each_member's_sign": {"agree": 2, "disagree": 0}, "on_each_pair's_order": {"agree": 1, "disagree": 0}, "mean_difference": 0.064, "mean_absolute_difference_as_percent_of_the_mean_size": 3.0, "mean_absolute_difference_in_changes_between_members_as_percent_of_their_mean_size": 10.9}, "PBEsol against r²SCAN+rVV10": {"on_each_member's_sign": {"agree": 2, "disagree": 0}, "on_each_pair's_order": {"agree": 1, "disagree": 0}, "mean_difference": 0.284, "mean_absolute_difference_as_percent_of_the_mean_size": 13.2, "mean_absolute_difference_in_changes_between_members_as_percent_of_their_mean_size": 14.5}, "LDA against r²SCAN+rVV10": {"on_each_member's_sign": {"agree": 2, "disagree": 0}, "on_each_pair's_order": {"agree": 1, "disagree": 0}, "mean_difference": 0.045, "mean_absolute_difference_as_percent_of_the_mean_size": 2.1, "mean_absolute_difference_in_changes_between_members_as_percent_of_their_mean_size": 7.3}, "one-shot HSE06 against r²SCAN+rVV10": {"on_each_member's_sign": {"agree": 2, "disagree": 0}, "on_each_pair's_order": {"agree": 1, "disagree": 0}, "mean_difference": 0.25, "mean_absolute_difference_as_percent_of_the_mean_size": 11.6, "mean_absolute_difference_in_changes_between_members_as_percent_of_their_mean_size": 16.4}}}, {"quantity": "the mean surface energy of its two faces, against free NH3 and H2O at 0 K, in J/m²", "methods_and_checks": ["Single points, in VASP unless another code is named, on r²SCAN+rVV10 structures that the learned potential PET-MAD searched, at 0 K with static nuclei. One-shot HSE06 is HSE06's energy and levels on r²SCAN+rVV10's orbitals, without self-consistency. It hasn't been checked against measurements. A search with twice the effort, from another seed, found a lower form, by over 0.02 J/m², in 3 of 34 films with an ending or moved ions that keep their phase. The largest gain was 0.09 J/m², or 8% of their mean surface energy. The records give the forms so found, but a film with no such start may have missed as much."], "members": [{"member": "2 × (O replaced by NH) on each face", "r²SCAN+rVV10": 1.777, "r²SCAN": 1.559, "PBEsol": 1.361, "LDA": 1.574, "one-shot HSE06": 1.339}, {"member": "1 × (3 O replaced by 2 N) on each face", "r²SCAN+rVV10": 2.488, "r²SCAN": 2.215, "PBEsol": 1.906, "LDA": 2.272, "one-shot HSE06": 1.883}], "agreement": {"margin": 0.02, "all methods": {"on_each_member's_sign": {"agree": 2, "disagree": 0}, "on_each_pair's_order": {"agree": 1, "disagree": 0}}, "r²SCAN against r²SCAN+rVV10": {"on_each_member's_sign": {"agree": 2, "disagree": 0}, "on_each_pair's_order": {"agree": 1, "disagree": 0}, "mean_difference": -0.246, "mean_absolute_difference_as_percent_of_the_mean_size": 11.5, "mean_absolute_difference_in_changes_between_members_as_percent_of_their_mean_size": 7.7}, "PBEsol against r²SCAN+rVV10": {"on_each_member's_sign": {"agree": 2, "disagree": 0}, "on_each_pair's_order": {"agree": 1, "disagree": 0}, "mean_difference": -0.499, "mean_absolute_difference_as_percent_of_the_mean_size": 23.4, "mean_absolute_difference_in_changes_between_members_as_percent_of_their_mean_size": 23.3}, "LDA against r²SCAN+rVV10": {"on_each_member's_sign": {"agree": 2, "disagree": 0}, "on_each_pair's_order": {"agree": 1, "disagree": 0}, "mean_difference": -0.21, "mean_absolute_difference_as_percent_of_the_mean_size": 9.8, "mean_absolute_difference_in_changes_between_members_as_percent_of_their_mean_size": 1.8}, "one-shot HSE06 against r²SCAN+rVV10": {"on_each_member's_sign": {"agree": 2, "disagree": 0}, "on_each_pair's_order": {"agree": 1, "disagree": 0}, "mean_difference": -0.521, "mean_absolute_difference_as_percent_of_the_mean_size": 24.5, "mean_absolute_difference_in_changes_between_members_as_percent_of_their_mean_size": 23.5}}}, {"quantity": "the film's energy over the compound's usual crystal, against free NH3 and H2O at 0 K, in meV per cation", "methods_and_checks": ["Single points, in VASP unless another code is named, on r²SCAN+rVV10 structures that the learned potential PET-MAD searched, at 0 K with static nuclei. One-shot HSE06 is HSE06's energy and levels on r²SCAN+rVV10's orbitals, without self-consistency. It hasn't been checked against measurements. A search with twice the effort, from another seed, found a lower form, by over 0.02 J/m², in 3 of 34 films with an ending or moved ions that keep their phase. The largest gain was 0.09 J/m², or 8% of their mean surface energy. The records give the forms so found, but a film with no such start may have missed as much."], "members": [{"member": "2 × (O replaced by NH) on each face", "r²SCAN+rVV10": 461.9, "r²SCAN": 405.2, "PBEsol": 353.9, "LDA": 409.0, "one-shot HSE06": 348.0}, {"member": "1 × (3 O replaced by 2 N) on each face", "r²SCAN+rVV10": 646.7, "r²SCAN": 575.8, "PBEsol": 495.4, "LDA": 590.7, "one-shot HSE06": 489.5}], "agreement": {"margin": 3.0, "all methods": {"on_each_member's_sign": {"agree": 2, "disagree": 0}, "on_each_pair's_order": {"agree": 1, "disagree": 0}}, "r²SCAN against r²SCAN+rVV10": {"on_each_member's_sign": {"agree": 2, "disagree": 0}, "on_each_pair's_order": {"agree": 1, "disagree": 0}, "mean_difference": -63.8, "mean_absolute_difference_as_percent_of_the_mean_size": 11.5, "mean_absolute_difference_in_changes_between_members_as_percent_of_their_mean_size": 7.7}, "PBEsol against r²SCAN+rVV10": {"on_each_member's_sign": {"agree": 2, "disagree": 0}, "on_each_pair's_order": {"agree": 1, "disagree": 0}, "mean_difference": -130.0, "mean_absolute_difference_as_percent_of_the_mean_size": 23.4, "mean_absolute_difference_in_changes_between_members_as_percent_of_their_mean_size": 23.4}, "LDA against r²SCAN+rVV10": {"on_each_member's_sign": {"agree": 2, "disagree": 0}, "on_each_pair's_order": {"agree": 1, "disagree": 0}, "mean_difference": -54.4, "mean_absolute_difference_as_percent_of_the_mean_size": 9.8, "mean_absolute_difference_in_changes_between_members_as_percent_of_their_mean_size": 1.7}, "one-shot HSE06 against r²SCAN+rVV10": {"on_each_member's_sign": {"agree": 2, "disagree": 0}, "on_each_pair's_order": {"agree": 1, "disagree": 0}, "mean_difference": -136.0, "mean_absolute_difference_as_percent_of_the_mean_size": 24.5, "mean_absolute_difference_in_changes_between_members_as_percent_of_their_mean_size": 23.4}}}]}